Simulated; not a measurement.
{"series": "A free film of Hf0.5Zr0.5O2, 6 layers of cations thick, with 8 in each, at its crystal's own lattice, doped with 1 × (2 Y for Hf and 1 O vacancy) in the cell", "what_changes": "the phase and its face", "about": "These values are gathered from the members' own records, and the series may have further members that aren't given here. A pair of members is compared in the methods that have both. The methods disagree on it if two put it in opposite orders, each by more than any stated margin, and it's otherwise too close to tell if one is within that margin. Signs are counted likewise. A percentage is null where the mean size is within the margin. Agreement between methods doesn't show that they're right.", "quantities": [{"quantity": "the segregation energy from the middle to the top layer, in eV for each atom of the first-named dopant", "methods_and_checks": ["Single points, in VASP unless another code is named, on r²SCAN+rVV10 structures that the learned potential PET-MAD searched, at 0 K with static nuclei. One-shot HSE06 is HSE06's energy and levels on r²SCAN+rVV10's orbitals, without self-consistency. Each member is in the lowest form that was found to keep its phase and its dopants' depth, and their sites in those needn't be alike. r²SCAN+rVV10's segregation energies, against 4 estimated from annealed surfaces (Y in ZrO2 and Al2O3, Ca in MgO and Mg in Al2O3): 143% off on average (our mark is 50%), and 3 are too large in size; 4 of 4 have the right sign. This missed our marks. Their trends across dopants, and the solution energies, are unchecked. A search with twice the effort, from another seed, found a lower form, by over 0.05 eV a cell, in 3 of 35 of the dopants' depths that keep their phase. The largest gain was 1.05 eV a cell, or 70% of their mean solution energy."], "members": [{"member": "monoclinic (P2₁/c), (-111)", "note": "Its record lists doubts. With the dopants in the second layer, the O vacancy has ended at or partly at the top face, so the values there include its own segregation.", "r²SCAN+rVV10": -1.234, "r²SCAN": -1.154, "PBEsol": -1.095, "LDA": -1.175, "one-shot HSE06": -1.1}, {"member": "polar orthorhombic (Pca2₁), (111), with 2 × (OH⁻ added on the polarisation's positive face and H⁺ added on its negative one)", "note": "Its record lists doubts. Its top is the polarisation's negative face.", "r²SCAN+rVV10": -1.438, "r²SCAN": -1.36, "PBEsol": -1.234, "LDA": -1.286, "one-shot HSE06": -1.302}, {"member": "tetragonal (P4₂/nmc), (101)", "note": "Its record lists doubts.", "r²SCAN+rVV10": -0.863, "r²SCAN": -0.806, "PBEsol": -0.738, "LDA": -0.783, "one-shot HSE06": -0.77}], "agreement": {"margin": 0.03, "all methods": {"on_each_member's_sign": {"agree": 3, "disagree": 0}, "on_each_pair's_order": {"agree": 3, "disagree": 0}}, "r²SCAN against r²SCAN+rVV10": {"on_each_member's_sign": {"agree": 3, "disagree": 0}, "on_each_pair's_order": {"agree": 3, "disagree": 0}, "mean_difference": 0.0717, "mean_absolute_difference_as_percent_of_the_mean_size": 6.1, "mean_absolute_difference_in_changes_between_members_as_percent_of_their_mean_size": 4.0}, "PBEsol against r²SCAN+rVV10": {"on_each_member's_sign": {"agree": 3, "disagree": 0}, "on_each_pair's_order": {"agree": 3, "disagree": 0}, "mean_difference": 0.156, "mean_absolute_difference_as_percent_of_the_mean_size": 13.2, "mean_absolute_difference_in_changes_between_members_as_percent_of_their_mean_size": 13.7}, "LDA against r²SCAN+rVV10": {"on_each_member's_sign": {"agree": 3, "disagree": 0}, "on_each_pair's_order": {"agree": 3, "disagree": 0}, "mean_difference": 0.097, "mean_absolute_difference_as_percent_of_the_mean_size": 8.2, "mean_absolute_difference_in_changes_between_members_as_percent_of_their_mean_size": 16.2}, "one-shot HSE06 against r²SCAN+rVV10": {"on_each_member's_sign": {"agree": 3, "disagree": 0}, "on_each_pair's_order": {"agree": 3, "disagree": 0}, "mean_difference": 0.121, "mean_absolute_difference_as_percent_of_the_mean_size": 10.3, "mean_absolute_difference_in_changes_between_members_as_percent_of_their_mean_size": 7.5}}}, {"quantity": "the segregation energy from the middle to the second layer, in eV for each atom of the first-named dopant", "methods_and_checks": ["Single points, in VASP unless another code is named, on r²SCAN+rVV10 structures that the learned potential PET-MAD searched, at 0 K with static nuclei. One-shot HSE06 is HSE06's energy and levels on r²SCAN+rVV10's orbitals, without self-consistency. Each member is in the lowest form that was found to keep its phase and its dopants' depth, and their sites in those needn't be alike. r²SCAN+rVV10's segregation energies, against 4 estimated from annealed surfaces (Y in ZrO2 and Al2O3, Ca in MgO and Mg in Al2O3): 143% off on average (our mark is 50%), and 3 are too large in size; 4 of 4 have the right sign. This missed our marks. Their trends across dopants, and the solution energies, are unchecked. A search with twice the effort, from another seed, found a lower form, by over 0.05 eV a cell, in 3 of 35 of the dopants' depths that keep their phase. The largest gain was 1.05 eV a cell, or 70% of their mean solution energy."], "members": [{"member": "monoclinic (P2₁/c), (-111)", "note": "Its record lists doubts. With the dopants in the second layer, the O vacancy has ended at or partly at the top face, so the values there include its own segregation.", "r²SCAN+rVV10": -0.344, "r²SCAN": -0.288, "PBEsol": -0.272, "LDA": -0.338, "one-shot HSE06": -0.268}, {"member": "tetragonal (P4₂/nmc), (101)", "note": "Its record lists doubts.", "r²SCAN+rVV10": -0.519, "r²SCAN": -0.514, "PBEsol": -0.479, "LDA": -0.463, "one-shot HSE06": -0.498}], "agreement": {"margin": 0.03, "all methods": {"on_each_member's_sign": {"agree": 2, "disagree": 0}, "on_each_pair's_order": {"agree": 1, "disagree": 0}}, "r²SCAN against r²SCAN+rVV10": {"on_each_member's_sign": {"agree": 2, "disagree": 0}, "on_each_pair's_order": {"agree": 1, "disagree": 0}, "mean_difference": 0.0305, "mean_absolute_difference_as_percent_of_the_mean_size": 7.1, "mean_absolute_difference_in_changes_between_members_as_percent_of_their_mean_size": 29.1}, "PBEsol against r²SCAN+rVV10": {"on_each_member's_sign": {"agree": 2, "disagree": 0}, "on_each_pair's_order": {"agree": 1, "disagree": 0}, "mean_difference": 0.056, "mean_absolute_difference_as_percent_of_the_mean_size": 13.0, "mean_absolute_difference_in_changes_between_members_as_percent_of_their_mean_size": 18.3}, "LDA against r²SCAN+rVV10": {"on_each_member's_sign": {"agree": 2, "disagree": 0}, "on_each_pair's_order": {"agree": 1, "disagree": 0}, "mean_difference": 0.031, "mean_absolute_difference_as_percent_of_the_mean_size": 7.2, "mean_absolute_difference_in_changes_between_members_as_percent_of_their_mean_size": 28.6}, "one-shot HSE06 against r²SCAN+rVV10": {"on_each_member's_sign": {"agree": 2, "disagree": 0}, "on_each_pair's_order": {"agree": 1, "disagree": 0}, "mean_difference": 0.0485, "mean_absolute_difference_as_percent_of_the_mean_size": 11.2, "mean_absolute_difference_in_changes_between_members_as_percent_of_their_mean_size": 31.4}}}, {"quantity": "the segregation energy from the second to the top layer, in eV for each atom of the first-named dopant", "methods_and_checks": ["Single points, in VASP unless another code is named, on r²SCAN+rVV10 structures that the learned potential PET-MAD searched, at 0 K with static nuclei. One-shot HSE06 is HSE06's energy and levels on r²SCAN+rVV10's orbitals, without self-consistency. Each member is in the lowest form that was found to keep its phase and its dopants' depth, and their sites in those needn't be alike. r²SCAN+rVV10's segregation energies, against 4 estimated from annealed surfaces (Y in ZrO2 and Al2O3, Ca in MgO and Mg in Al2O3): 143% off on average (our mark is 50%), and 3 are too large in size; 4 of 4 have the right sign. This missed our marks. Their trends across dopants, and the solution energies, are unchecked. A search with twice the effort, from another seed, found a lower form, by over 0.05 eV a cell, in 3 of 35 of the dopants' depths that keep their phase. The largest gain was 1.05 eV a cell, or 70% of their mean solution energy."], "members": [{"member": "monoclinic (P2₁/c), (-111)", "note": "Its record lists doubts. With the dopants in the second layer, the O vacancy has ended at or partly at the top face, so the values there include its own segregation.", "r²SCAN+rVV10": -0.89, "r²SCAN": -0.865, "PBEsol": -0.823, "LDA": -0.837, "one-shot HSE06": -0.832}, {"member": "tetragonal (P4₂/nmc), (101)", "note": "Its record lists doubts.", "r²SCAN+rVV10": -0.344, "r²SCAN": -0.293, "PBEsol": -0.259, "LDA": -0.32, "one-shot HSE06": -0.272}], "agreement": {"margin": 0.03, "all methods": {"on_each_member's_sign": {"agree": 2, "disagree": 0}, "on_each_pair's_order": {"agree": 1, "disagree": 0}}, "r²SCAN against r²SCAN+rVV10": {"on_each_member's_sign": {"agree": 2, "disagree": 0}, "on_each_pair's_order": {"agree": 1, "disagree": 0}, "mean_difference": 0.038, "mean_absolute_difference_as_percent_of_the_mean_size": 6.2, "mean_absolute_difference_in_changes_between_members_as_percent_of_their_mean_size": 4.8}, "PBEsol against r²SCAN+rVV10": {"on_each_member's_sign": {"agree": 2, "disagree": 0}, "on_each_pair's_order": {"agree": 1, "disagree": 0}, "mean_difference": 0.076, "mean_absolute_difference_as_percent_of_the_mean_size": 12.3, "mean_absolute_difference_in_changes_between_members_as_percent_of_their_mean_size": 3.3}, "LDA against r²SCAN+rVV10": {"on_each_member's_sign": {"agree": 2, "disagree": 0}, "on_each_pair's_order": {"agree": 1, "disagree": 0}, "mean_difference": 0.0385, "mean_absolute_difference_as_percent_of_the_mean_size": 6.2, "mean_absolute_difference_in_changes_between_members_as_percent_of_their_mean_size": 5.3}, "one-shot HSE06 against r²SCAN+rVV10": {"on_each_member's_sign": {"agree": 2, "disagree": 0}, "on_each_pair's_order": {"agree": 1, "disagree": 0}, "mean_difference": 0.065, "mean_absolute_difference_as_percent_of_the_mean_size": 10.5, "mean_absolute_difference_in_changes_between_members_as_percent_of_their_mean_size": 2.6}}}, {"quantity": "the solution energy in the middle, against the dopants' and the host's own compounds, in eV for each atom of the first-named dopant", "methods_and_checks": ["Single points, in VASP unless another code is named, on r²SCAN+rVV10 structures that the learned potential PET-MAD searched, at 0 K with static nuclei. One-shot HSE06 is HSE06's energy and levels on r²SCAN+rVV10's orbitals, without self-consistency. Each member is in the lowest form that was found to keep its phase and its dopants' depth, and their sites in those needn't be alike. r²SCAN+rVV10's segregation energies, against 4 estimated from annealed surfaces (Y in ZrO2 and Al2O3, Ca in MgO and Mg in Al2O3): 143% off on average (our mark is 50%), and 3 are too large in size; 4 of 4 have the right sign. This missed our marks. Their trends across dopants, and the solution energies, are unchecked. A search with twice the effort, from another seed, found a lower form, by over 0.05 eV a cell, in 3 of 35 of the dopants' depths that keep their phase. The largest gain was 1.05 eV a cell, or 70% of their mean solution energy."], "members": [{"member": "monoclinic (P2₁/c), (-111)", "note": "Its record lists doubts. With the dopants in the second layer, the O vacancy has ended at or partly at the top face, so the values there include its own segregation.", "r²SCAN+rVV10": 0.797, "r²SCAN": 0.771, "PBEsol": 0.697, "LDA": 0.687, "one-shot HSE06": 0.714}, {"member": "polar orthorhombic (Pca2₁), (111), with 2 × (OH⁻ added on the polarisation's positive face and H⁺ added on its negative one)", "note": "Its record lists doubts. Its top is the polarisation's negative face.", "r²SCAN+rVV10": 0.682, "r²SCAN": 0.646, "PBEsol": 0.576, "LDA": 0.57, "one-shot HSE06": 0.609}, {"member": "tetragonal (P4₂/nmc), (101)", "note": "Its record lists doubts.", "r²SCAN+rVV10": -0.166, "r²SCAN": -0.215, "PBEsol": -0.195, "LDA": -0.128, "one-shot HSE06": -0.231}], "agreement": {"margin": 0.03, "all methods": {"on_each_member's_sign": {"agree": 3, "disagree": 0}, "on_each_pair's_order": {"agree": 3, "disagree": 0}}, "r²SCAN against r²SCAN+rVV10": {"on_each_member's_sign": {"agree": 3, "disagree": 0}, "on_each_pair's_order": {"agree": 3, "disagree": 0}, "mean_difference": -0.037, "mean_absolute_difference_as_percent_of_the_mean_size": 6.7, "mean_absolute_difference_in_changes_between_members_as_percent_of_their_mean_size": 2.4}, "PBEsol against r²SCAN+rVV10": {"on_each_member's_sign": {"agree": 3, "disagree": 0}, "on_each_pair's_order": {"agree": 3, "disagree": 0}, "mean_difference": -0.0783, "mean_absolute_difference_as_percent_of_the_mean_size": 14.3, "mean_absolute_difference_in_changes_between_members_as_percent_of_their_mean_size": 8.0}, "LDA against r²SCAN+rVV10": {"on_each_member's_sign": {"agree": 3, "disagree": 0}, "on_each_pair's_order": {"agree": 3, "disagree": 0}, "mean_difference": -0.0613, "mean_absolute_difference_as_percent_of_the_mean_size": 15.8, "mean_absolute_difference_in_changes_between_members_as_percent_of_their_mean_size": 15.6}, "one-shot HSE06 against r²SCAN+rVV10": {"on_each_member's_sign": {"agree": 3, "disagree": 0}, "on_each_pair's_order": {"agree": 3, "disagree": 0}, "mean_difference": -0.0737, "mean_absolute_difference_as_percent_of_the_mean_size": 13.4, "mean_absolute_difference_in_changes_between_members_as_percent_of_their_mean_size": 1.9}}}, {"quantity": "the solution energy in the top layer, against the dopants' and the host's own compounds, in eV for each atom of the first-named dopant", "methods_and_checks": ["Single points, in VASP unless another code is named, on r²SCAN+rVV10 structures that the learned potential PET-MAD searched, at 0 K with static nuclei. One-shot HSE06 is HSE06's energy and levels on r²SCAN+rVV10's orbitals, without self-consistency. Each member is in the lowest form that was found to keep its phase and its dopants' depth, and their sites in those needn't be alike. r²SCAN+rVV10's segregation energies, against 4 estimated from annealed surfaces (Y in ZrO2 and Al2O3, Ca in MgO and Mg in Al2O3): 143% off on average (our mark is 50%), and 3 are too large in size; 4 of 4 have the right sign. This missed our marks. Their trends across dopants, and the solution energies, are unchecked. A search with twice the effort, from another seed, found a lower form, by over 0.05 eV a cell, in 3 of 35 of the dopants' depths that keep their phase. The largest gain was 1.05 eV a cell, or 70% of their mean solution energy."], "members": [{"member": "monoclinic (P2₁/c), (-111)", "note": "Its record lists doubts. With the dopants in the second layer, the O vacancy has ended at or partly at the top face, so the values there include its own segregation.", "r²SCAN+rVV10": -0.437, "r²SCAN": -0.383, "PBEsol": -0.398, "LDA": -0.488, "one-shot HSE06": -0.386}, {"member": "polar orthorhombic (Pca2₁), (111), with 2 × (OH⁻ added on the polarisation's positive face and H⁺ added on its negative one)", "note": "Its record lists doubts. Its top is the polarisation's negative face.", "r²SCAN+rVV10": -0.756, "r²SCAN": -0.715, "PBEsol": -0.658, "LDA": -0.716, "one-shot HSE06": -0.693}, {"member": "tetragonal (P4₂/nmc), (101)", "note": "Its record lists doubts.", "r²SCAN+rVV10": -1.029, "r²SCAN": -1.021, "PBEsol": -0.933, "LDA": -0.911, "one-shot HSE06": -1.001}], "agreement": {"margin": 0.03, "all methods": {"on_each_member's_sign": {"agree": 3, "disagree": 0}, "on_each_pair's_order": {"agree": 3, "disagree": 0}}, "r²SCAN against r²SCAN+rVV10": {"on_each_member's_sign": {"agree": 3, "disagree": 0}, "on_each_pair's_order": {"agree": 3, "disagree": 0}, "mean_difference": 0.0343, "mean_absolute_difference_as_percent_of_the_mean_size": 4.6, "mean_absolute_difference_in_changes_between_members_as_percent_of_their_mean_size": 7.8}, "PBEsol against r²SCAN+rVV10": {"on_each_member's_sign": {"agree": 3, "disagree": 0}, "on_each_pair's_order": {"agree": 3, "disagree": 0}, "mean_difference": 0.0777, "mean_absolute_difference_as_percent_of_the_mean_size": 10.5, "mean_absolute_difference_in_changes_between_members_as_percent_of_their_mean_size": 10.0}, "LDA against r²SCAN+rVV10": {"on_each_member's_sign": {"agree": 3, "disagree": 0}, "on_each_pair's_order": {"agree": 3, "disagree": 0}, "mean_difference": 0.0357, "mean_absolute_difference_as_percent_of_the_mean_size": 9.4, "mean_absolute_difference_in_changes_between_members_as_percent_of_their_mean_size": 28.5}, "one-shot HSE06 against r²SCAN+rVV10": {"on_each_member's_sign": {"agree": 3, "disagree": 0}, "on_each_pair's_order": {"agree": 3, "disagree": 0}, "mean_difference": 0.0473, "mean_absolute_difference_as_percent_of_the_mean_size": 6.4, "mean_absolute_difference_in_changes_between_members_as_percent_of_their_mean_size": 5.9}}}, {"quantity": "the change in the top's vacuum level over the bottom's, with the dopants in the top layer, in eV", "methods_and_checks": [{"for": ["monoclinic (P2₁/c), (-111)", "tetragonal (P4₂/nmc), (101)"], "about": "Single points, in VASP unless another code is named, on r²SCAN+rVV10 structures that the learned potential PET-MAD searched, at 0 K with static nuclei. One-shot HSE06 is HSE06's energy and levels on r²SCAN+rVV10's orbitals, without self-consistency. Each member is in the lowest form that was found to keep its phase and its dopants' depth, and their sites in those needn't be alike. It hasn't been checked against measurements. A search with twice the effort, from another seed, found a lower form, by over 0.05 eV a cell, in 3 of 35 of the dopants' depths that keep their phase. The largest gain was 1.05 eV a cell, or 70% of their mean solution energy. A doped film often has several nearly tied forms, and which is lowest can change the vacuum's step by 1 eV, or as much as its whole size."}, {"for": ["polar orthorhombic (Pca2₁), (111), with 2 × (OH⁻ added on the polarisation's positive face and H⁺ added on its negative one)"], "about": "Single points, in VASP unless another code is named, on r²SCAN+rVV10 structures that the learned potential PET-MAD searched, at 0 K with static nuclei. One-shot HSE06 is HSE06's energy and levels on r²SCAN+rVV10's orbitals, without self-consistency. Each member is in the lowest form that was found to keep its phase and its dopants' depth, and their sites in those needn't be alike. It hasn't been checked against measurements. A search with twice the effort, from another seed, found a lower form, by over 0.05 eV a cell, in 3 of 35 of the dopants' depths that keep their phase. The largest gain was 1.05 eV a cell, or 70% of their mean solution energy. With hydrogen on the faces, the levels depend on which of several nearly tied arrangements is lowest. In 33 of our first 94 watered films with several forms, those within 0.1 eV of each other differed by over 0.5 eV in the vacuum's step, and by up to 1.9 eV, or 30% of an ionisation energy. A doped film often has several nearly tied forms, and which is lowest can change the vacuum's step by 1 eV, or as much as its whole size."}], "members": [{"member": "monoclinic (P2₁/c), (-111)", "note": "Its record lists doubts. With the dopants in the second layer, the O vacancy has ended at or partly at the top face, so the values there include its own segregation.", "r²SCAN+rVV10": -0.53, "r²SCAN": -0.53, "PBEsol": -0.51, "LDA": -0.51}, {"member": "polar orthorhombic (Pca2₁), (111), with 2 × (OH⁻ added on the polarisation's positive face and H⁺ added on its negative one)", "note": "Its record lists doubts. Its top is the polarisation's negative face.", "r²SCAN+rVV10": -0.52, "r²SCAN": -0.52, "PBEsol": -0.49, "LDA": -0.5}, {"member": "tetragonal (P4₂/nmc), (101)", "note": "Its record lists doubts.", "r²SCAN+rVV10": -0.38, "r²SCAN": -0.38, "PBEsol": -0.36, "LDA": -0.37}], "agreement": {"margin": 0.05, "all methods": {"on_each_member's_sign": {"agree": 3, "disagree": 0}, "on_each_pair's_order": {"agree": 2, "disagree": 0, "too_close_to_tell": 1}}, "r²SCAN against r²SCAN+rVV10": {"on_each_member's_sign": {"agree": 3, "disagree": 0}, "on_each_pair's_order": {"agree": 2, "disagree": 0, "too_close_to_tell": 1}, "mean_difference": 0.0, "mean_absolute_difference_as_percent_of_the_mean_size": 0.0, "mean_absolute_difference_in_changes_between_members_as_percent_of_their_mean_size": 0.0}, "PBEsol against r²SCAN+rVV10": {"on_each_member's_sign": {"agree": 3, "disagree": 0}, "on_each_pair's_order": {"agree": 2, "disagree": 0, "too_close_to_tell": 1}, "mean_difference": 0.0233, "mean_absolute_difference_as_percent_of_the_mean_size": 4.9, "mean_absolute_difference_in_changes_between_members_as_percent_of_their_mean_size": 6.7}, "LDA against r²SCAN+rVV10": {"on_each_member's_sign": {"agree": 3, "disagree": 0}, "on_each_pair's_order": {"agree": 2, "disagree": 0, "too_close_to_tell": 1}, "mean_difference": 0.0167, "mean_absolute_difference_as_percent_of_the_mean_size": 3.5, "mean_absolute_difference_in_changes_between_members_as_percent_of_their_mean_size": 6.7}}}]}